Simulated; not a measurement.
{"film": "amorphous In–Ga oxide (In:Ga = 1:1)", "defect": "an oxygen vacancy", "method": "Plane-wave PAW DFT in VASP 6.6.1, with the potentials In_d, Ga_d_GW, Zn, O and H, at 450 eV, in a periodic amorphous cell of about 72 metal atoms, made self-consistent at the one k-point (¼, ¼, ¼). Each run begins with a rough one in PBEsol, which in a charged cell gives a BRMIX warning, as it starts from neutral atoms. Every run is a single point at a structure that r²SCAN relaxed in our DFT code, in a cell that a learned potential had quenched. A defect's structure is a minimum from a search about one site. It needn't be the lowest there, nor its charge the stable one. The cell has one defect for about 100 O, and a uniform background cancels any charge. Its O are matched to the perfect film's by the least movement, which also names any vacant site, and a distance from the defect is from the nearest of that site and its H. r²SCAN and LAK are meta-GGAs, and HSE06 is a screened hybrid. A quadrupole coupling, as NMR sees it, is C_Q = eQV_zz/h, where V_zz is the largest principal value in size of the electric field gradient at the nucleus, with the atoms at rest and no spin. η is that tensor's asymmetry, from 0 to 1, and near 1 the sign of C_Q means little. Q is 2.85783 for ²H, −25.58 for ¹⁷O, 772 for ¹¹⁵In, 107 for ⁷¹Ga and 122 for ⁶⁷Zn, in mb (Pyykkö, Mol. Phys. 116, 1328, 2018), the last good to 8%. The cores are frozen, so their polarisation is left out. The atoms described are any H, any hydroxyl's O, the nearest metal to any H on metal and, where electrons are trapped, the nearby metal or pair of metals whose spheres gain most s electrons in r²SCAN. Beside an H, those must also match the metals that hold the electrons in our DFT code. If that leaves no O or no metal, the most changed one is added, which is that within 4 Å whose 1s level the defect moves most, up or down. In, Ga and Zn count as bonded to O within 2.65, 2.35 and 2.5 Å, and to H within 2.45, 2.2 and 2.25, and H to O within 1.3.", "film's_making": "The film is modelled by 8 cubic, periodic and stoichiometric cells of 180 atoms, with no surface and no hydrogen of their own. A learned potential cooled each from a melt, at 10 K/ps from 1,900 to 700 K, at no pressure. r²SCAN relaxed the cells to zero pressure, though a cube keeps a shear stress of about 1 GPa, and aged them: it put a vacancy (neutral, and +2) or a proton at each O, or a hydride beside each metal atom, relaxed, undid that and relaxed again, and kept any form that was over 0.04 eV lower with no O–O or metal–metal bond. A wider search can still find lower ones. A sputtered or ALD film isn't made so, and its structure may differ.", "known_errors": "Against PySCF's r²SCAN with all electrons in 11 small molecules, the gradients at In, Ga and Zn were on average 10 to 12% too small with the usual potentials, and 2 to 4% with semicore ones, which free the next s and p shells. With either they were about 4% too small at O, and 3% too large at H. In four cells of amorphous InGaZnO₄, semicore potentials raised In's by 10%, Ga's by 9% and Zn's by 4%. No value here is corrected for that. In five defects' cells with the usual potentials, a cutoff of 600 eV or four k-points moved an element's in r²SCAN by under 1% on average. No larger cell was tried, and no second code has repeated a film.", "lab_check": "Against seven measured couplings of Zn, Ga and O in crystalline oxides and hydroxides, r²SCAN's median miss was 20%, which misses our bar of 15%, LAK's 20% and HSE06's 18%. r²SCAN's were 20 to 26% too small at three Ga, 43% at the one Zn, and up to 17% too large at three O. With semicore potentials, which we tried afterwards, its median miss was 18%. We found none at In or H, or in a film.", "series": "Quadrupole couplings: oxygen vacancies in amorphous In–Ga oxide (In:Ga = 1:1)", "cell": {"name": "cell 5, site 99, from a later search", "atoms_with_no_defect": "In36 Ga36 O108", "side_Å": 13.21, "film's_density_g/cm³": 6.02}, "charge": "+2", "metals_about_the_vacant_site_in_the_perfect_film": "InGa2", "atoms_within_4_Å_of_the_defect_or_described_below,_by_their_numbers_in_this_cell,_xyz_in_Å": "the vacant site: 0.00 0.00 0.00; O 162: 1.07 -0.73 0.62; Ga 57: 0.65 -1.53 -0.99; Ga 69: -0.04 -0.42 2.08; O 94: 0.53 -0.17 -2.30; In 14: -0.52 2.30 0.06; O 123: -1.22 1.16 1.72; O 119: -1.66 -1.38 1.93; O 99: -0.91 -2.62 -1.18; O 148: 0.96 2.56 -1.41; O 77: -2.43 1.71 -0.86; O 103: 1.34 0.69 2.82; In 16: -3.17 -0.03 1.31; O 159: 1.18 3.07 1.09; O 113: 1.88 -2.84 -1.13; In 0: 3.15 -0.71 1.58; In 13: 2.35 1.00 -2.59; Ga 70: -0.83 0.38 -3.60; O 139: 3.69 0.50 -1.12; O 166: -3.81 -0.71 -0.60", "nuclei": [{"nucleus": "¹⁷O of atom 123", "is": "the most changed O within 4 Å", "neighbours_(and_how_many_O_each_metal_has)": "Ga at 2.01 Å (5 O), In at 2.12 Å (5 O), In at 2.16 Å (5 O), In at 2.32 Å (5 O)", "from_the_defect_Å": 2.4, "in_the_perfect_film": "In at 2.03 Å (5 O), In at 2.09 Å (6 O), In at 2.12 Å (5 O)", "moved_from_there_Å": 0.45, "in_the_perfect_film_in_r²SCAN": {"C_Q_MHz": 5.59, "η": 0.34}, "C_Q_MHz": {"r²SCAN": -1.68, "LAK": -1.6, "HSE06": -1.76}, "η": {"r²SCAN": 0.71, "LAK": 0.73, "HSE06": 0.68}}, {"nucleus": "¹¹⁵In of atom 14", "is": "the most changed metal within 4 Å", "neighbours": "O at 2.10, 2.12, 2.13, 2.13 and 2.20 Å; nearest metal Ga at 2.95 Å", "from_the_defect_Å": 2.36, "in_the_perfect_film": "O at 2.09, 2.15, 2.16, 2.18, 2.20 and 2.24 Å; nearest metal Ga at 2.99 Å", "moved_from_there_Å": 0.22, "in_the_perfect_film_in_r²SCAN": {"C_Q_MHz": -165, "η": 0.29}, "C_Q_MHz": {"r²SCAN": 206, "LAK": 202, "HSE06": 217}, "η": {"r²SCAN": 0.94, "LAK": 0.94, "HSE06": 0.95}}], "other_atoms_within_4_Å": {"columns": "the atom (and its neighbours), its distance from the defect in Å, C_Q in MHz in the perfect film in r²SCAN, the same here in r²SCAN, LAK and HSE06, and η here in r²SCAN", "rows": ["O 162 (InGa2, was In2Ga) 1.44 6.10 5.35 4.97 5.62 0.26", "Ga 57 (4 O) 1.94 -26.7 16.1 16.1 16.6 0.69", "Ga 69 (5 O, was 4 O) 2.12 -12.6 -21.2 -21.4 -22.1 0.84", "O 94 (InGa2) 2.36 5.30 6.02 5.66 6.26 0.45", "O 119 (InGa2) 2.89 5.70 5.12 4.77 5.33 0.22", "O 99 (Ga3) 3.01 6.33 6.23 5.87 6.40 0.25", "O 148 (In3Ga) 3.07 -2.04 -2.55 -2.46 2.68 0.98", "O 77 (InGa2) 3.10 4.88 4.83 4.53 5.04 0.45", "O 103 (In2Ga2, was InGa2) 3.20 -5.60 -4.23 -4.13 -4.30 0.94", "In 16 (5 O) 3.43 202 -179 -177 -188 0.81", "O 159 (InGa2) 3.46 4.56 4.58 4.18 4.84 0.37", "O 113 (In2Ga) 3.59 5.03 5.11 4.75 5.38 0.54", "In 0 (6 O, was 5 O) 3.59 198 -264 -262 -276 0.23", "In 13 (5 O) 3.64 139 149 147 157 0.27", "Ga 70 (5 O) 3.71 -16.8 -16.3 -16.4 -16.8 0.53", "O 139 (In2Ga) 3.89 5.07 4.52 -4.25 4.78 0.99", "O 166 (In2Ga) 3.92 5.95 5.68 5.15 6.01 0.46"]}, "run_times": ["r²SCAN ground state, with core levels and field gradients, in VASP, 2 runs (179 to 180 atoms): 792 to 868 s each on 16 vCPUs (AMD EPYC, Intel Xeon).", "LAK ground state, with core levels and field gradients, in VASP (179 atoms): 1,050 s on 16 vCPUs (AMD EPYC).", "HSE06 ground state, with core levels and field gradients, in VASP (179 atoms): 3,503 s on 16 vCPUs (AMD EPYC)."]}